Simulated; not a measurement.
{"formula": "Pd8SnSb2", "space_group": "Cm", "property": "relaxed structure and formation energy", "method": {"name": "r²SCAN", "program": "dft", "known_error": "On alloys and other crystals with few anions or none in our tests, it missed measured formation enthalpies by 0.05 eV per atom and volumes by 1.5% on average. Its competing phases and elements may have used any of our builds. Put on one zero, their energies agreed within 0.13 meV per atom in nine of ten, but about one magnetic run in fifty ended in another state."}, "notes": ["A learned potential took the relaxation's first steps, and DFT finished it. No distortion of lower symmetry was looked for, except any that an order of spins or orbitals brings, so the crystal may be unstable against one.", "The values with spin–orbit coupling rest on a further run, with no atom moved. All the others leave it out.", "The hull is built from a list of measured and predicted phases of these elements, in the same method. Most of those were relaxed by a learned potential and then loosely by DFT, which in a few left the potential's cell as it was.", "In our tests the cohesive energies of 22 transition metals missed by 0.4 eV per atom on average, and a compound carries its elements' errors in proportion.", "The states at the Fermi level are averaged over about 0.1 eV.", "A label such as Pd1 counts that element's sites, in the structure's order.", "The formation energy is relative to fcc Pd (ferromagnetic in r²SCAN, unlike the real metal; the moments lower that metal by about 10 meV per Pd atom), grey Sn and rhombohedral Sb.", "r²SCAN puts grey tin, the reference for Sn, about 0.1 eV per atom too far below white tin, the metal (against the real difference in Mehl et al., arXiv:2010.07168). So a metal's formation energy can be about 0.1 eV too high for each Sn atom, as our fit to measured intermetallics also finds, with a wide scatter. That changes its energy above the hull only where elemental Sn is a competing phase."], "values": {"formation_energy_eV_per_atom": -0.437, "energy_above_hull_meV_per_atom": 32, "cohesive_energy_eV_per_atom": 4.18, "band_gap_eV": 0.0, "states_at_fermi_level_per_eV_per_atom": 0.37, "unenhanced_sommerfeld_coefficient_mJ_per_K2_per_mol_of_atoms": 0.86, "density_g_per_cm3": 10.87, "volume_Å3_per_atom": 16.85, "magnetic_order": "none", "formation_energy_with_spin_orbit_eV_per_atom": -0.429, "band_gap_with_spin_orbit_eV": 0.0, "states_at_fermi_level_with_spin_orbit_per_eV_per_atom": 0.37, "dimensions_of_bonding": 3, "is_polar": true, "nearest_neighbours_Å": {"Pd–Sb": 2.6, "Pd–Sn": 2.67}, "neighbours": {"Pd1": "1 Sn at 2.67 Å, 6 Pd at 2.85 to 2.95 Å and 4 Sb (2 at 2.87 and 2 at 3.17 Å)", "Pd2": "2 Sb at 2.60 Å, 8 Pd at 2.74 to 3.08 Å and 2 Sn at 2.89 and 2.95 Å [cuboctahedron]", "Pd3": "1 Sb at 2.74 Å, 2 Sn at 2.74 and 2.75 Å and 8 Pd at 2.74 to 3.25 Å", "Pd4": "1 Sn at 2.70 Å, 3 Sb (1 at 2.76, 1 at 2.84 and 1 at 2.85 Å) and 9 Pd at 2.84 to 3.13 Å", "Pd5": "3 Sb (1 at 2.61, 1 at 2.64 and 1 at 2.65 Å), 7 Pd at 2.78 to 3.13 Å and 1 Sn at 3.15 Å", "Sn": "11 Pd at 2.67 to 3.15 Å", "Sb": "10 Pd at 2.60 to 3.17 Å"}, "lowest_mixture_of_other_formulas": [{"formula": "Pd8Sb3", "space_group": "R-3c", "share_of_atoms": 0.667, "formation_energy_eV_per_atom": -0.45, "structure_is_from": "the Materials Project"}, {"formula": "Pd3Sn", "space_group": "Pm-3m", "share_of_atoms": 0.242, "formation_energy_eV_per_atom": -0.5, "structure_is_from": "the Materials Project"}, {"formula": "Pd2Sn", "space_group": "Pnma", "share_of_atoms": 0.091, "formation_energy_eV_per_atom": -0.528, "structure_is_from": "the Materials Project"}], "energy_above_that_mixture_meV_per_atom": 32}, "structure": {"cell": {"a": 7.758, "b": 13.012, "c": 4.384, "beta": 123.08}, "sites": [["Pd", "2a", 0, 0, 0], ["Pd", "2a", 0.2952, 0, 0.7749], ["Pd", "4b", 0.1352, 0.3751, 0.0926], ["Pd", "4b", 0.321, 0.1571, 0.2773], ["Pd", "4b", 0.3487, 0.2953, 0.8025], ["Sn", "2a", 0.5912, 0, 0.5514], ["Sb", "4b", 0.0511, 0.1575, 0.5031]], "relaxed_in": "r²SCAN", "before_relaxation": {"source": "a calculated one from the Alexandria database", "space_group": "Cm", "cell": {"a": 7.876, "b": 13.16, "c": 4.407, "beta": 123.73}, "sites": [["Pd", "2a", 0, 0, 0], ["Pd", "2a", 0.2946, 0, 0.7888], ["Pd", "4b", 0.1338, 0.3742, 0.1212], ["Pd", "4b", 0.3199, 0.1569, 0.3074], ["Pd", "4b", 0.3486, 0.2951, 0.8352], ["Sn", "2a", 0.5901, 0, 0.5785], ["Sb", "4b", 0.0508, 0.1572, 0.5371]]}}, "notes_on_the_results": {"notes": ["Another structure of this formula, one from Alexandria in space group C2/m, lies 2 meV per atom below the crystal, which counts as a tie, and has nearly the same volume.", "No lower state came from starting with parallel spins."]}, "run_times": {"relaxation_and_ground_state": ["The learned potential PET-MAD, first guess at the structure, which DFT may not use (11 atoms): 11 s on 4 vCPUs (AMD EPYC).", "r²SCAN single point, 2 runs (11 atoms): 35 s (200 k-points, light settings) and 44 s (54 k-points, spin-polarised) on 4 vCPUs (Intel Xeon).", "r²SCAN single point, 2 runs (11 atoms, 200 k-points, spin-polarised, light settings): 22 to 25 s each on 16 vCPUs (Intel Xeon).", "r²SCAN relaxation, 2 runs (11 atoms): 63 s (192 k-points, 11 steps) and 63 s (480 k-points, 8 steps) on 16 vCPUs (Intel Xeon).", "r²SCAN single point with band energies (11 atoms, 250 k-points, bands at 330 k-points): 65 s on 16 vCPUs (Intel Xeon).", "r²SCAN single point with density of states (11 atoms, 112 k-points, 896-point k-mesh for the density of states): 31 s on 16 vCPUs (Intel Xeon).", "r²SCAN+SOC single point with density of states (11 atoms, 112 k-points, 896-point k-mesh for the density of states): 2.1 min on 16 vCPUs (Intel Xeon).", "Together these used 1.9 vCPU-hours."]}}